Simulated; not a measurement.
{"material": "amorphous SiO₂/largely crystalline HfO₂ with an oxide layer of 75% Te and 25% Ga", "family": "dipole layers between amorphous silica and largely crystalline hafnia", "design": {"dopant": "Ga", "codopant": "Te", "share": 75}, "added_cations_1e14_per_cm2": {"Ga": 1.81, "Te": 5.44}, "method": "Learned potentials made this structure. NEP89 quenched the two films, and PET-MAD relaxed them, and then, with every mass set to 25 u, melted the middle of the stack at 5000 K, held it at 3200 K for 4.5 ps, cooled it to 1400 K in 9 ps and then to 100 K, and relaxed it. r²SCAN at 500 eV (PAW, Γ point, dipole correction) then relaxed it for up to 12 steps, towards 0.12 eV/Å. Atoms tagged 0 stayed where the potentials put them, and those tagged 2 moved as one body. The undoped stacks' and crystalline oxides' values were calculated beforehand in the DFT code, with the same PAW files. A threshold shift is the vacuum step of a blank, which is the same stack with a layer of HfO₂, less this stack's.", "check_against_measurements": "This method missed its check: for six elements, differences between mean shifts were 0.32 V off, where 0.25 was allowed and predicting no change gives 0.44. That supports a large change's direction, and not its size. The other quantities are unchecked. No measured shift was compared for Ga. No measured shift was compared for Te.", "limits": "There is no silicon channel, gate metal or fixed charge, and the layer was put at the interface by hand. The potentials have no explicit long-range electrostatics. PET-MAD's energies favour large dipoles more than r²SCAN's do, so it probably exaggerates differences between layers. The slab's free faces can set its gap. The melt's height is fixed by an assumed volume for each oxide, which the added thickness mostly repeats.", "note": "This is one small glass. Its step scatters from glass to glass by 0.6 to 1.2 V, depending on the layer, so only the mean of many is a prediction. A state's shares are as the DFT code divides it among the atoms, and another division would give other shares.", "zero_of_the_shifts": "The blank only adds HfO₂ to HfO₂, which should shift nothing, yet its vacuum step lies 0.26 ± 0.05 V from that of the stack with no layer, for an unknown cause. So the zero of these shifts is unsure by about that much, and those from the blank were mostly more negative than the measured ones.", "threshold_shift_of_all_cells_V": {"mean": -0.64, "standard_error": 0.068, "cells": 127, "mean_from_the_stack_with_no_layer": -0.374}, "r2SCAN": {"vacuum_step_hafnia_less_silica_eV": -1.794, "slab_gap_eV": 3.34, "highest_filled_state_shares": {"O": 0.74, "Si": 0.0, "Hf": 0.03, "Te": 0.22, "Ga": 0.01}, "lowest_empty_state_shares": {"O": 0.45, "Si": 0.0, "Hf": 0.09, "Te": 0.45, "Ga": 0.0}, "threshold_shift_V": 0.443, "largest_force_left_eV_per_angstrom": 0.105, "dopants": {"Ga": {"effective_coordination_number": 3.92, "oxygen_bond_angstrom": 1.836, "share_of_its_oxygens_on_Si": 0.29, "share_of_its_oxygens_on_Hf": 0.43}, "Te": {"effective_coordination_number": 3.4, "oxygen_bond_angstrom": 1.931, "share_of_its_oxygens_on_Si": 0.05, "share_of_its_oxygens_on_Hf": 0.74}}, "Si_O_Si_bridges": 46, "oxygens_on_one_Si": 4, "O_O_bonds": 0}, "structure_from_the_learned_potentials": {"cell_angstrom": [10.5, 10.5, 29.0], "elements": "O O O O Si O O Si O Si O Si O O O O O Si Si O O Si Si Si O Si O O O Si O O O Si Si O O O Si O Si O O Si O Si O O Si O O O O O Si O O O O O O Si O Si Si O O O Si O O Si O O Hf O O O O O Hf O Hf Hf O O O Hf Hf O Hf Hf O O Hf Hf O O O O O O O O O Hf O O Hf Hf O O O O O O O Hf O O O Hf Hf Hf O Hf Hf O O O Hf O O O Hf O O O Hf O Hf O Hf O O O Te O Te Ga O O O O O O O Te Te O Ga O Te Te O O O", "tags": "11101010110011101010101001111111010100000111000000000001100111001111000111221212221211212222211111112212122121221211212111211122221221122111212211111111111111111111111", "positions_angstrom": [[3.48, 6.195, 19.644], [7.652, 8.162, 9.594], [9.77, 2.615, 11.795], [5.884, 2.443, 5.356], [0.598, 2.882, 10.867], [0.564, 1.267, 5.271], [7.162, 1.724, 11.87], [8.22, 1.629, 8.156], [0.379, 4.289, 10.103], [3.851, 5.339, 10.346], [4.979, 0.571, 7.122], [3.121, 4.092, 7.539], [6.478, 9.667, 11.554], [0.544, 9.238, 9.752], [9.733, 6.058, 11.535], [8.508, 2.124, 5.117], [9.07, 9.155, 11.53], [9.2, 8.319, 5.734], [1.426, 8.159, 8.894], [8.0, 7.351, 5.128], [5.751, 0.922, 9.709], [5.835, 0.018, 8.375], [7.63, 8.491, 11.201], [1.862, 1.843, 8.634], [3.276, 1.653, 5.488], [4.381, 7.765, 8.922], [8.368, 2.224, 9.658], [3.186, 4.944, 8.911], [3.936, 7.298, 16.414], [10.235, 5.77, 10.012], [7.783, 4.31, 11.48], [0.873, 6.717, 9.384], [7.012, 6.582, 7.405], [8.321, 5.685, 12.281], [3.934, 6.487, 6.026], [2.952, 8.336, 9.431], [9.583, 1.3, 7.353], [5.411, 6.386, 5.332], [4.66, 1.943, 6.306], [0.157, 7.94, 5.084], [6.974, 6.236, 5.803], [0.699, 0.174, 11.989], [3.198, 1.847, 9.565], [8.225, 2.765, 11.19], [1.915, 0.639, 7.542], [9.534, 1.0, 5.75], [1.792, 3.168, 7.671], [2.84, 7.321, 5.167], [8.152, 7.243, 8.365], [7.395, 0.229, 7.968], [2.162, 9.77, 5.281], [4.149, 7.168, 7.468], [7.429, 4.682, 5.485], [3.195, 5.057, 6.251], [1.643, 8.293, 5.664], [4.535, 1.365, 11.84], [4.89, 6.573, 9.928], [9.048, 9.944, 5.483], [7.467, 2.858, 7.398], [7.412, 7.066, 12.004], [4.389, 3.869, 10.905], [5.987, 0.737, 11.293], [4.41, 3.12, 7.395], [1.981, 0.748, 5.897], [3.571, 2.455, 11.031], [0.635, 1.792, 9.665], [5.378, 9.025, 8.739], [2.046, 2.759, 11.679], [7.337, 3.072, 5.79], [9.196, 7.953, 7.337], [1.437, 8.235, 7.261], [0.194, 9.225, 11.362], [5.68, 6.265, 18.44], [7.496, 6.068, 20.209], [2.224, 0.619, 23.488], [0.472, 7.018, 23.912], [9.375, 3.48, 18.408], [2.228, 9.866, 21.903], [7.496, 3.525, 20.191], [5.725, 9.873, 21.9], [9.223, 0.621, 23.486], [5.725, 7.346, 22.101], [9.256, 10.028, 19.711], [5.724, 0.623, 23.484], [1.092, 8.21, 15.803], [4.734, 10.023, 15.652], [5.724, 2.096, 22.094], [8.237, 5.102, 15.924], [7.476, 8.46, 22.384], [7.475, 4.578, 23.857], [5.724, 5.873, 23.489], [0.476, 3.206, 22.386], [3.976, 4.577, 23.86], [0.505, 8.776, 20.223], [7.393, 7.377, 18.659], [9.191, 4.942, 19.757], [6.359, 0.971, 17.332], [3.964, 8.888, 20.25], [3.929, 4.528, 16.301], [0.347, 6.024, 19.72], [0.475, 4.576, 23.857], [9.225, 7.341, 22.091], [7.763, 3.302, 16.388], [7.478, 7.02, 23.911], [5.83, 8.781, 18.328], [7.475, 3.21, 22.383], [2.225, 7.339, 22.098], [7.522, 0.773, 19.8], [3.973, 8.458, 22.388], [0.407, 2.146, 18.58], [7.475, 9.828, 23.859], [0.473, 9.825, 23.854], [0.542, 3.423, 20.283], [2.225, 2.089, 22.096], [2.314, 1.311, 18.728], [9.313, 0.925, 18.069], [3.972, 7.019, 23.916], [5.819, 4.809, 19.799], [9.226, 2.092, 22.096], [0.383, 0.707, 20.019], [3.834, 3.553, 20.017], [1.951, 4.967, 19.836], [3.974, 3.209, 22.385], [2.944, 8.987, 15.461], [7.542, 8.714, 20.285], [2.081, 9.941, 19.753], [2.224, 5.869, 23.489], [5.724, 4.624, 21.902], [3.974, 1.769, 23.912], [3.976, 9.827, 23.861], [7.681, 2.35, 18.269], [7.474, 1.77, 23.909], [9.222, 9.869, 21.901], [0.939, 8.099, 12.182], [5.922, 10.093, 19.845], [9.226, 4.618, 21.9], [0.474, 1.767, 23.915], [8.956, 8.66, 18.138], [4.092, 7.686, 18.488], [6.415, 5.974, 15.83], [9.224, 5.872, 23.483], [2.655, 9.058, 17.984], [0.476, 8.455, 22.383], [2.227, 4.618, 21.904], [1.785, 3.978, 17.976], [2.886, 5.907, 11.464], [4.014, 2.362, 18.424], [4.625, 1.045, 19.6], [0.557, 0.872, 13.768], [0.355, 6.692, 15.054], [8.462, 5.859, 17.853], [2.049, 0.111, 14.603], [1.513, 5.85, 14.005], [8.462, 5.328, 13.848], [5.82, 3.351, 18.417], [0.677, 2.239, 16.42], [7.537, 9.357, 15.875], [1.51, 3.891, 16.037], [9.546, 9.182, 16.205], [10.468, 5.073, 16.081], [2.25, 6.988, 12.748], [9.185, 7.434, 15.468], [4.626, 5.89, 15.258], [6.396, 0.352, 15.569], [3.333, 8.012, 13.854], [9.684, 10.208, 14.299], [8.944, 5.964, 9.037]]}, "structure_after_r2SCAN": {"cell_angstrom": [10.5, 10.5, 29.0], "elements": "O O O O Si O O Si O Si O Si O O O O O Si Si O O Si Si Si O Si O O O Si O O O Si Si O O O Si O Si O O Si O Si O O Si O O O O O Si O O O O O O Si O Si Si O O O Si O O Si O O Hf O O O O O Hf O Hf Hf O O O Hf Hf O Hf Hf O O Hf Hf O O O O O O O O O Hf O O Hf Hf O O O O O O O Hf O O O Hf Hf Hf O Hf Hf O O O Hf O O O Hf O O O Hf O Hf O Hf O O O Te O Te Ga O O O O O O O Te Te O Ga O Te Te O O O", "tags": "11101010110011101010101001111111010100000111000000000001100111001111000111221212221211212222211111112212122121221211212111211122221221122111212211111111111111111111111", "positions_angstrom": [[3.395, 6.294, 19.391], [7.635, 8.183, 9.562], [9.738, 2.694, 11.756], [5.884, 2.443, 5.356], [0.577, 2.914, 10.824], [0.564, 1.267, 5.271], [7.127, 1.771, 11.848], [8.22, 1.629, 8.156], [0.386, 4.308, 10.044], [3.834, 5.355, 10.336], [4.979, 0.571, 7.122], [3.121, 4.092, 7.539], [6.437, 9.7, 11.535], [0.527, 9.279, 9.702], [9.716, 6.067, 11.48], [8.508, 2.124, 5.117], [9.017, 9.245, 11.456], [9.2, 8.319, 5.734], [1.422, 8.185, 8.884], [8.0, 7.351, 5.128], [5.735, 0.948, 9.693], [5.835, 0.018, 8.375], [7.594, 8.544, 11.158], [1.862, 1.843, 8.634], [3.276, 1.653, 5.488], [4.369, 7.774, 8.92], [8.367, 2.214, 9.65], [3.18, 4.943, 8.907], [3.752, 7.288, 16.183], [10.239, 5.784, 9.967], [7.725, 4.348, 11.35], [0.872, 6.745, 9.371], [7.012, 6.582, 7.405], [8.272, 5.713, 12.149], [3.934, 6.487, 6.026], [2.944, 8.35, 9.436], [9.583, 1.3, 7.353], [5.411, 6.386, 5.332], [4.66, 1.943, 6.306], [0.157, 7.94, 5.084], [6.974, 6.236, 5.803], [0.674, 0.23, 11.921], [3.189, 1.86, 9.57], [8.189, 2.798, 11.148], [1.915, 0.639, 7.542], [9.534, 1.0, 5.75], [1.792, 3.168, 7.671], [2.84, 7.321, 5.167], [8.152, 7.243, 8.365], [7.395, 0.229, 7.968], [2.162, 9.77, 5.281], [4.149, 7.168, 7.468], [7.429, 4.682, 5.485], [3.195, 5.057, 6.251], [1.643, 8.293, 5.664], [4.508, 1.387, 11.839], [4.879, 6.583, 9.928], [9.048, 9.944, 5.483], [7.467, 2.858, 7.398], [7.386, 7.108, 11.939], [4.369, 3.891, 10.924], [5.957, 0.771, 11.276], [4.41, 3.12, 7.395], [1.981, 0.748, 5.897], [3.547, 2.48, 11.031], [0.62, 1.804, 9.647], [5.366, 9.033, 8.744], [2.015, 2.794, 11.659], [7.337, 3.072, 5.79], [9.196, 7.953, 7.337], [1.437, 8.235, 7.261], [0.138, 9.296, 11.298], [5.557, 6.381, 18.106], [7.36, 6.208, 19.893], [2.088, 0.778, 23.152], [0.336, 7.176, 23.576], [9.213, 3.596, 18.092], [2.092, 10.024, 21.568], [7.359, 3.665, 19.877], [5.589, 10.032, 21.564], [9.087, 0.779, 23.15], [5.589, 7.505, 21.765], [9.132, 10.155, 19.392], [5.588, 0.782, 23.148], [0.881, 8.291, 15.592], [4.575, 10.079, 15.482], [5.588, 2.255, 21.758], [8.069, 5.082, 15.697], [7.339, 8.618, 22.048], [7.339, 4.736, 23.521], [5.588, 6.031, 23.153], [0.34, 3.364, 22.05], [3.84, 4.735, 23.525], [0.389, 8.919, 19.88], [7.263, 7.51, 18.347], [9.063, 5.079, 19.429], [6.178, 1.013, 17.162], [3.83, 9.021, 19.925], [3.75, 4.546, 15.936], [0.223, 6.157, 19.364], [0.338, 4.734, 23.521], [9.089, 7.5, 21.755], [7.593, 3.27, 16.091], [7.342, 7.178, 23.575], [5.692, 8.884, 18.022], [7.339, 3.368, 22.047], [2.088, 7.497, 21.762], [7.388, 0.908, 19.54], [3.837, 8.616, 22.052], [0.258, 2.273, 18.258], [7.339, 9.986, 23.523], [0.337, 9.984, 23.519], [0.408, 3.573, 19.948], [2.088, 2.247, 21.76], [2.169, 1.431, 18.368], [9.163, 1.041, 17.784], [3.836, 7.177, 23.58], [5.674, 4.95, 19.474], [9.09, 2.25, 21.76], [0.258, 0.844, 19.707], [3.665, 3.667, 19.666], [1.822, 5.098, 19.491], [3.838, 3.368, 22.05], [2.769, 9.068, 15.329], [7.397, 8.858, 19.958], [1.959, 10.082, 19.421], [2.088, 6.028, 23.153], [5.588, 4.783, 21.566], [3.838, 1.927, 23.576], [3.84, 9.985, 23.525], [7.527, 2.443, 18.013], [7.337, 1.929, 23.574], [9.086, 10.028, 21.565], [0.809, 8.137, 12.138], [5.782, 10.24, 19.499], [9.089, 4.777, 21.564], [0.338, 1.925, 23.579], [8.848, 8.754, 17.848], [3.98, 7.775, 18.205], [6.242, 5.938, 15.525], [9.088, 6.03, 23.147], [2.555, 9.167, 17.648], [0.339, 8.613, 22.047], [2.091, 4.776, 21.569], [1.659, 4.111, 17.634], [2.845, 5.926, 11.429], [3.881, 2.47, 18.099], [4.443, 1.178, 19.327], [0.443, 1.011, 13.648], [0.154, 6.77, 14.814], [8.301, 5.953, 17.555], [1.85, 0.201, 14.555], [1.436, 5.933, 13.9], [8.421, 5.315, 13.696], [5.675, 3.479, 18.113], [0.488, 2.373, 16.127], [7.359, 9.476, 15.645], [1.354, 4.0, 15.702], [9.395, 9.28, 15.899], [10.304, 5.154, 15.838], [2.18, 7.072, 12.632], [8.994, 7.569, 15.133], [4.456, 5.944, 14.964], [6.203, 0.441, 15.375], [3.223, 8.134, 13.7], [9.495, 10.414, 14.08], [8.94, 5.961, 9.012]]}, "run_times": ["melt and quench of 2 cells with the learned potential PET-MAD, 64 runs (167 atoms): 2,304 to 5,700 s each on 4 vCPUs (AMD EPYC, Intel Xeon).", "r²SCAN relaxation, 128 runs (167 atoms): 124 to 1,288 s each on 16 vCPUs (AMD EPYC, Intel Xeon).", "HSE06 single point, 3 runs (167 atoms): 437 to 602 s each on 16 vCPUs (AMD EPYC)."]}